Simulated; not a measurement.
{"formula": "KPaP2", "space_group": "R-3m", "property": "refractive index and optical absorption", "method": {"name": "r²SCAN+rVV10 by independent particles, moved to HSE06's gap, without excitons, local fields, phonons or spin–orbit coupling", "program": "dft", "known_error": "In our tests on 54 crystals with direct gaps over 1.2 eV, it missed the refractive index measured below the gap by 3% on average, while Abbe numbers were about a quarter too high, and absorption near the edge was often only half the measured."}, "notes": ["If p, d or f levels of Pa form a band edge, spin–orbit coupling mixes them, which can brighten a weak or forbidden transition, though not one that parity forbids. r²SCAN+rVV10 misplaces the f levels of Pa, so the transitions from or to them are unreliable.", "The onsets share the error of HSE06's gap. In our three tests on gaps that end in an empty f level, HSE06 without spin–orbit coupling lay 0 to 1.1 eV above the measured optical gap.", "Coordinates of k are in the reciprocal axes of the conventional cell.", "The remaining notes are on the crystal's structure and ground state.", "Few compounds of Pa have been made, so a missing competing phase is likelier than usual.", "The gap in r²SCAN+rVV10 is typically 20 to 30% too narrow, by our tests."], "structure": {"cell": {"a": 4.153, "c": 22.04}, "sites": [["K", "3a", 0, 0, 0], ["Pa", "3b", 0, 0, 0.5], ["P", "6c", 0, 0, 0.2289]], "relaxed_in": "r²SCAN+rVV10", "starting_structure": "a calculated one from the Alexandria database"}, "values": {"refractive_index_at_long_wavelengths": 2.99, "electronic_permittivity": 8.91, "refractive_index_at_589_nm": 3.97, "refractive_index_at_589_nm_by_polarisation": {"across c": 4.39, "along c": 2.98}, "birefringence_at_long_wavelengths": 0.672, "birefringence_at_589_nm": 1.414, "abbe_number": null, "onset_of_direct_absorption_at_1_per_μm_eV": 2.17, "onset_above_band_gap_eV": 0.11, "onset_of_direct_absorption_at_10_per_μm_eV": 2.28, "direct_absorption_at_589_nm_per_μm": 0, "efficiency_of_an_ideal_solar_cell_0.5_μm_thick_by_direct_absorption_percent": 18.0}, "ground_state": {"method": "r²SCAN+rVV10", "program": "dft", "energy_above_hull_meV_per_atom": 0, "magnetic_order": "none"}, "notes_on_the_results": {"notes": ["Every transition is moved up by 0.64 eV, which makes the least direct gap 2.16 eV, as in HSE06. The band gap in HSE06 is 2.07 eV, and without phonons nothing is absorbed between the two.", "The transition across r²SCAN+rVV10's least direct gap, at a point near k = (0.17, 0.18, 1.49), is weak: its Kane energy 2|p|²/m is 0.02 eV, as a mean over polarisations (0.03 across c and 0.00 along c). No transition at that point up to 3.0 eV higher has a mean Kane energy of 1 eV.", "The polarisations' onsets lie close together: their spread, from where one reaches 1 per μm to where all do, is 0.01 eV.", "Up to 9 eV, the mean ε₂, smoothed by 0.1 eV, has 5 peaks, of which the lowest in energy and the most prominent are 17 at 2.5 eV, 13 at 3.1 eV, 6.2 at 5.2 eV and 7.4 at 6.2 eV.", "The mean index rises by 0.2843 from 656 to 486 nm, for an Abbe number of 10.5, which doesn't count, since the crystal absorbs at or near those wavelengths.", "Sunlight (AM1.5G) offers 13.1 mA/cm² above the band gap of 2.07 eV, of which a film 500 nm thick on a mirror, with no reflection at its front, absorbs 11.1 by direct transitions. With only the radiative loss of a perfect absorber with that gap, a film's efficiency would be 18.0%."]}, "run_times": {"this_property": ["HSE06 single point with band energies (4 atoms, 196 k-points, bands at 8 k-points): 1.8 min on 16 vCPUs (Intel Xeon).", "r²SCAN+rVV10 single point with independent-particle optics (4 atoms, 196 k-points, 49 bands, k·p interpolation between the k-points): 25 s on 4 vCPUs (Intel Xeon).", "r²SCAN+rVV10 single point with independent-particle optics (4 atoms, 196 k-points, 1 k-point for the optics, 21 empty bands): 13 s on 4 vCPUs (Intel Xeon).", "Together these used 32 vCPU-minutes."]}}